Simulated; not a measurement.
{"formula": "W3Te4Se2", "space_group": "P-6m2", "property": "large polarons", "method": {"name": "r²SCAN+rVV10, by Fröhlich's model and Feynman's solution of it, from the band masses, the Born charges and the vibrations at Γ, with the response to a field in r²SCAN", "program": "dft", "known_error": "In our tests on six simple semiconductors and halides, the electrons' coupling lay within 20% of the value that follows from measurements in five (listed by Devreese, arXiv:cond-mat/0004497) and was half of it in CuCl (whose measured phonon we took from memory), and holes, edges of d or f bands and compounds of Pb, Bi or Po weren't tested."}, "notes": ["Spin–orbit coupling is left out. Where an edge is made of the levels of W or Te or Se, other than s levels, it can change that carrier's mass severalfold, and the other values change with the mass.", "Masses are in electron masses, at the polar phonons' energy from each band edge, and α is the Fröhlich coupling. The model leaves out short-range forces, which can trap a carrier whatever its α.", "The remaining notes are on the crystal's structure and ground state.", "The ground state's two gaps alone don't show whether spin–orbit coupling has inverted the bands.", "With spin–orbit coupling a gap in r²SCAN+rVV10 is usually too narrow, unless the bands are inverted, so it needn't be nearer the real one than the gap without."], "caution": "Some of these results are doubtful; see the notes after them.", "structure": {"cell": {"a": 3.451, "c": 21.527}, "sites": [["W", "1a", 0, 0, 0], ["W", "2h", "1/3", "2/3", 0.3166], ["Te", "2g", 0, 0, 0.2314], ["Te", "2g", 0, 0, 0.4018], ["Se", "2h", "1/3", "2/3", 0.075]], "relaxed_in": "r²SCAN+rVV10", "starting_structure": "a calculated one from the Alexandria database"}, "values": {"electron_frohlich_coupling": null, "electron_polaron_binding_meV": null, "electron_polaron_mass_m_e": null, "hole_frohlich_coupling": 0.053, "hole_polaron_binding_meV": 1.4, "hole_polaron_mass_m_e": 0.68, "mean_longitudinal_polar_phonon_meV": 26}, "ground_state": {"method": "r²SCAN+rVV10", "program": "dft", "energy_above_hull_meV_per_atom": 62, "magnetic_order": "none"}, "notes_on_the_results": {"notes": ["ε∞ is 13.05 and ε₀ is 13.6, and 1/ε∞ − 1/ε₀, as a mean over directions, is 0.00271. The longitudinal polar modes that screen most lie at about 27 meV.", "Electrons, at K: by our interpolation, one of their bands is flat, or curves the other way, in some direction, so no mass is given, and the model isn't applied.", "Holes, at H: the conductivity mass is 0.68, and α uses ⟨√m⟩² = 0.75. Summed over the polar modes, α is 0.05, and with a mean phonon of 26 meV the length √(ħ/2mω) is 14.0 Å. The polaron is bound by 1.4 meV, and its mass is 0.68. With the band's anisotropy, the coupling adds to the polaron's mass, to first order, as α = 0.07 would in a round band. By direction and band, the masses run from about 0.45 to 4.7 or more, so one mass stands for them only roughly. Another valley at A, 0.14 eV further from the gap, is left out.", "Each band within 0.12 eV of an edge is calculated out to 0.4 Å⁻¹ from it, and interpolated smoothly between the calculated directions. The conductivity mass is from the carriers' mean squared speed in those bands, by Boltzmann's weights. Their kT is set to two fifths of the phonons' energy, so that a parabolic band's current would be carried at that energy.", "For the coupling and the range of masses, a band is taken as a parabola in each direction, which understates α and the polaron's mass where it flattens further out. Where it doesn't reach the phonons' energy, the parabola is fitted where it comes nearest to that, and is rough. In the coupling, a split-off band counts by its Boltzmann factor at 300 K, or is left out if it's over 0.04 eV away and flat in some direction. A polaron's mass is the conductivity mass times the factor that Feynman's whole solution gives for the ellipsoid that best fits its band.", "The lowest vibration at Γ, at 5 cm⁻¹, is too near zero to tell whether the crystal would distort.", "In this method a strain lowers the structure's energy, so it is mechanically unstable, and these values are for it undistorted.", "With so narrow a calculated gap, ε∞ and a light band's mass can be far off, and the polarons' values with them.", "Spin–orbit coupling more than halves the gap in r²SCAN+rVV10, so these values, which leave it out, may be far off.", "The remaining notes are on the crystal's structure and ground state.", "In r²SCAN+rVV10, a gap as narrow as this crystal's is often half the real one, or less."]}, "run_times": {"this_property": ["r²SCAN+rVV10 finite-difference Γ-point phonons with their ground state (9 atoms, 242 k-points): 94 s on 16 vCPUs (AMD EPYC).", "r²SCAN DFPT permittivity and Born charges with their ground state (9 atoms, 242 k-points, 1,600-point k-mesh for the field's response in a reduced basis): 3.3 min on 16 vCPUs (AMD EPYC).", "r²SCAN+rVV10 single point with band energies, 7 runs (9 atoms, 162 k-points): from 22 s (bands at 1 k-point) to 45 s (bands at 57 k-points) on 4 vCPUs (Intel Xeon), summing to 3.5 min.", "r²SCAN+rVV10 single point with band energies (9 atoms, 162 k-points, bands at 169 k-points): 58 s on 4 vCPUs (Intel Xeon).", "Together these used 96 vCPU-minutes."]}}